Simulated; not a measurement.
{"formula": "UCu2Ge2", "space_group": "I4/mmm", "property": "magnetic ground state among collinear orders", "method": {"name": "r²SCAN", "program": "dft", "known_error": "On compounds of Ce, Yb and the actinides in our tests, it told rightly whether a magnet has a net moment or is an antiferromagnet in 29 of 41, and gave moments to 30 of 43 that have no magnetic order."}, "notes": ["The moments are spins alone, and a site's is that within a sphere whose radius is about 0.4 of its atom's shortest bond.", "The values with spin–orbit coupling rest on a further run, with no atom moved and the spins started along c. All the others leave it out.", "A partly filled 5f shell has several states in r²SCAN, and a calculation can end in one that is up to 0.1 eV per atom above the lowest, with another gap and another ranking of the magnetic orders. In our tests, r²SCAN's volumes for metals with moments on uranium ran from 4% too small to 7% too large.", "The moments on uranium are the spins alone, without the orbital moment, which opposes the spin and is usually as large or larger. The real moments on uranium, and their order, may be quite different, and in many such metals they vanish.", "DFT can miss strong correlation in the 5f bands of uranium, so the real states at the Fermi level may be quite different.", "r²SCAN can give a metal moments that are too large, or that the real one lacks, and can choose the wrong order."], "caution": "Some of these results are doubtful; see the notes after them.", "structure": {"cell": {"a": 4.085, "c": 10.253}, "sites": [["U", "2a", 0, 0, 0], ["Cu", "4d", 0, 0.5, 0.25], ["Ge", "4e", 0, 0, 0.3785]], "relaxed_in": "r²SCAN", "starting_structure": "a calculated one from the Materials Project"}, "values": {"magnetic_order": "antiferromagnetic", "kind_of_order_is_decided_in_this_method": true, "net_moment_μB_per_formula_unit": 0.0, "site_moments_μB": {"U": [2.51, -2.51]}, "with_spin_orbit": {"sizes_of_spin_moments_μB": {"U": 2.35}}, "without_it_on_the_same_k_points": {"sizes_of_spin_moments_μB": {"U": 2.51}}, "list_of_orders": [{"order": "the ground state's order (spins opposed in half of the U–U pairs at 4.07 Å, half at 5.76 Å and 1/4 at 5.90 Å)", "energy_meV_per_magnetic_atom": -16.3}, {"order": "spins opposed in 1/4 of the U–U pairs at 4.07 Å, half at 5.76 Å and 1/4 at 5.90 Å", "energy_meV_per_magnetic_atom": -2.2}, {"order": "spins opposed in half of the U–U pairs at 4.07 Å, all at 5.76 Å and half at 5.90 Å", "energy_meV_per_magnetic_atom": -0.6}, {"order": "parallel spins", "energy_meV_per_magnetic_atom": 0}, {"order": "spins opposed in all of the U–U pairs at 4.07 Å, none at 5.76 Å and half at 5.90 Å", "energy_meV_per_magnetic_atom": 35}]}, "measured": ["Measured: saturation moment per atom 0.176 μB.", "Measured: saturation moment per atom 0.348 μB (single crystal, 2 K, SQUID magnetometry)."], "ground_state": {"method": "r²SCAN", "program": "dft", "energy_above_hull_meV_per_atom": 0}, "notes_on_the_results": {"notes": ["By their coarse meshes of k-points, the list's energies can be several meV off.", "Spins are opposed in half of the U–U pairs at 4.09 Å and in half at 5.78 Å. The spins form (110) layers 2.9 Å apart, two up and two down.", "This is the lowest state found from eight collinear starts. The list's distances and energies, per U, are from rougher runs with fewer k-points, on the structure to which parallel spins first relaxed. With the two compared states relaxed and with the full k-points, this state lies 10.3 meV per U below parallel spins. The list leaves out further states, from +7.9 up.", "Parallel spins gain 14.5 meV per U by a distortion that changes the crystal's symmetry, to which an opposed order led, and the comparison allows for that. Much of that gain may come from another filling of the f orbitals, and not from the atoms' moves.", "In its magnetic order, a distortion strains the crystal by up to 1.2% and shifts atoms by up to 0.01 Å, which is averaged out in the structure that is given."]}}